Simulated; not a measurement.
{"material": "amorphous Zr₅₁Al₃₇La₁₂ oxide", "nominal_atomic_percent": {"Al": 13.43, "La": 4.36, "O": 63.7, "Zr": 18.51}, "how_its_cells_were_made": "The learned potential PET-MAD-S 1.6 cooled 6 melts of about 101 atoms (starting temperature 3700 to 4300 K) at 82 to 94 K/ps, with its pressure corrected to DFT's, to 45% of their starting temperature, and then to 300 K in a few ps. VASP, in r²SCAN+rVV10 without spin, then relaxed each glass's atoms and volume at 0 K. Springs kept the hot anions from pairing. So fast a quench leaves more disorder than a real glass has, and the composition may really crystallise or unmix.", "cells": 6, "density": {"method": "The volume that VASP's r²SCAN+rVV10 gave after the learned potential's quench.", "known_error": "It was 4% from the measured density (root mean square) in 45 oxide glasses and dense films.", "g_per_cm3": 4.84}, "thermal_conductivity": {"method": "Calculated by the harmonic theory of Allen and Feldman, in r²SCAN+rVV10 without spin, by our plane-wave PAW DFT code. That relaxed each cell's atoms again at its volume, to 0.003 eV/Å, and found its force constants by perturbation theory, at 500 eV and Γ. They were interpolated to 4×4×4 wavevectors, with the long-ranged forces of the Born charges. A mode's diffusivity sums its couplings to the others by the heat flux, and we gave that sum's delta function a Gaussian's standard deviation of 1.2 meV, which is four spacings of the lower half of the modes. The modes have Bose–Einstein statistics, and the structure is frozen at every temperature. Anharmonicity, the long free paths of sound waves, any electrons' heat and a film's interfaces are left out.", "known_error": "It usually reads low, and it failed its check on films. For about 55 bulk oxide glasses at room temperature, it gave a median 0.8 of the measured value, and 0.65 to 1.1 for eight in ten. About a quarter of those were measured as diffusivities, which we multiplied by our own heat capacities. For 19 oxide and nitride films the median was 0.8 too, but that range was 0.5 to 1.6, and it predicted the changes between one laboratory's films no better than assuming none. In–Zn and In–Ga–Zn oxides read 0.45 to 0.75, and no oxide of Hf or Zr could be checked. Other temperatures are nearly unchecked, and the cold values can be much lower still, as Si₃N₄'s was at 100 K.", "numerical_tests": "In tests on three to fourteen oxide cells each, other k-points, a higher cutoff or HSE06 moved the value at 300 K by under 2%. Twice the atoms moved Al₂O₃'s by 2%, and SiO₂'s by −1 ± 8%. VASP's force constants, with our own sum, agreed within 3% in two cells.", "at_300_k_w_per_m_k": 0.98, "its_standard_error_over_the_cells": 0.02, "by_cell_at_300_k_w_per_m_k": {"1": 0.935, "2": 0.974, "3": 0.963, "4": 0.962, "5": 1.0, "6": 1.04}, "thermal_diffusivity_at_300_k_mm2_per_s": 0.408, "by_temperature_w_per_m_k": {"100 K": 0.444, "150 K": 0.645, "200 K": 0.795, "250 K": 0.902, "300 K": 0.98, "400 K": 1.08, "500 K": 1.13, "600 K": 1.16}}, "minimum_thermal_conductivity": {"method": "Cahill and Pohl's formula, for comparison, with the speeds of sound from Voigt's averages of VASP's r²SCAN+rVV10 elastic constants. For those a learned potential proposed how the ions follow a strain.", "known_error": "For about 75 oxides and nitrides, the value at 300 K was a median 1.0 times the measured one, and 0.7 to 1.6 for eight in ten. Such cells' Young's moduli average about a fifth under the measured ones, so the speeds are probably a tenth low.", "longitudinal_and_transverse_speeds_km_per_s": [6.08, 3.15], "at_300_k_w_per_m_k": 1.1, "at_high_temperature_w_per_m_k": 1.3}, "thermodynamics": {"method": "Our harmonic sums over the same r²SCAN+rVV10 modes of our DFT code, at constant volume.", "known_error": "They weren't checked against measurements. They leave out anharmonicity, expansion, the glass transition and the configurational entropy.", "heat_capacity_j_per_g_k": {"100 K": 0.184, "150 K": 0.292, "200 K": 0.38, "250 K": 0.446, "300 K": 0.495, "400 K": 0.56, "500 K": 0.597, "600 K": 0.62}, "vibrational_entropy_at_300_k_j_per_k_and_mole_of_atoms": 17.7, "zero_point_energy_mev_per_atom": 74.0}, "vibrations": {"method": "Our sums over the same harmonic r²SCAN+rVV10 modes and Allen–Feldman diffusivities of our DFT code, with the cells pooled. A participation ratio is 1 where all atoms share a mode's energy equally.", "known_error": "They weren't checked against measurements. In four cells of various glasses, VASP's wavenumbers agreed within about 5 cm⁻¹ (root mean square). So small a cell describes the lowest band poorly, and overstates a localised mode's participation ratio.", "columns": ["per cent of the modes", "their mean diffusivity in mm²/s", "per cent of the conductivity at 300 K", "their mean participation ratio at Γ", "per cent of the infrared intensity at Γ, by the Born charges of every cell"], "by_wavenumber_per_cm": {"0 to 50": [1.0, 1.255, 4.0, 0.13, 0.1], "50 to 100": [5.3, 0.606, 10.8, 0.19, 0.9], "100 to 150": [7.8, 0.511, 12.9, 0.29, 1.8], "150 to 200": [8.2, 0.461, 12.0, 0.39, 3.6], "200 to 250": [8.5, 0.412, 10.7, 0.43, 5.8], "250 to 300": [8.3, 0.397, 9.6, 0.45, 8.1], "300 to 350": [7.7, 0.382, 8.1, 0.46, 10.2], "350 to 400": [7.6, 0.356, 7.0, 0.43, 9.9], "400 to 450": [7.4, 0.345, 6.2, 0.39, 10.4], "450 to 500": [6.8, 0.332, 5.1, 0.39, 10.7], "500 to 550": [6.1, 0.32, 4.0, 0.36, 9.2], "550 to 600": [4.9, 0.299, 2.7, 0.32, 6.4], "600 to 650": [4.1, 0.324, 2.2, 0.32, 5.7], "650 to 700": [3.9, 0.281, 1.6, 0.27, 4.1], "700 to 750": [3.7, 0.24, 1.2, 0.24, 3.4], "750 to 800": [3.4, 0.212, 0.9, 0.2, 3.3], "800 to 850": [2.8, 0.201, 0.6, 0.14, 3.3], "850 to 900": [1.4, 0.2, 0.3, 0.08, 1.7], "900 to 950": [0.7, 0.114, 0.1, 0.04, 1.2], "950 to 1000": [0.2, 0.043, 0.0, 0.02, 0.1]}}, "dielectric_response": {"method": "Perturbation theory in r²SCAN+rVV10 by our DFT code, on a shifted 2×2×2 mesh, with the ions' part from the harmonic modes at Γ. One soft mode can dominate that part in a cell, so these are medians over every cell.", "known_error": "These weren't themselves checked against measurements. In 356 oxide cells both constants were a median 2% above those of a method in VASP, whose static constant erred by about 25% against measured oxides. That one was 1.6 to 1.8 times too high for five of nine films with much La or Zr, and only 0.4 to 0.6 of the four highest measured constants, those of Nb₂O₅, SrTa₂O₆, LaLuO₃ and a bismuth borate.", "electronic_dielectric_constant": 3.97, "static_dielectric_constant": 17.6, "mean_born_charges_e": {"Al": 2.91, "La": 4.17, "O": -2.33, "Zr": 4.91}}, "run_times": ["r²SCAN+rVV10 relaxation, perturbation theory with a field and Allen–Feldman sums in our DFT code, 6 runs (99 to 102 atoms): 508 to 614 s each on 16 vCPUs (AMD EPYC)."]}